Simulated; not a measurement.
{"formula": "LiGaUCl6", "space_group": "P-31c", "property": "band gap", "method": {"name": "HSE06, without phonons or spin–orbit coupling", "program": "dft", "known_error": "We have no test on such magnets, and in our tests on four magnetic dioxides of actinides HSE06 missed the measured gap by 0.3 eV on average."}, "notes": ["The least direct gap is taken within one spin.", "Spin–orbit coupling, which is left out, splits a partly filled f shell, and may change this gap markedly.", "The remaining notes are on the crystal's structure and ground state.", "The ground state's moments on uranium are the spins alone, without the orbital moments that spin–orbit coupling brings. The real moments on uranium, and their order, may be quite different, or they may vanish.", "r²SCAN+U can choose the wrong magnetic order, or give one to a crystal that really has none."], "caution": "Some of these results are doubtful; see the notes after them.", "structure": {"cell": {"a": 6.716, "c": 13.089}, "sites": [["Li", "2c", "1/3", "2/3", 0.25], ["Ga", "2b", 0, 0, 0], ["U", "2d", "2/3", "1/3", 0.25], ["Cl", "12i", 0.0045, 0.3646, 0.1354]], "relaxed_in": "r²SCAN+U (U = 1 eV on uranium)", "starting_structure": "a calculated one from the Alexandria database"}, "values": {"band_gap_eV": 2.85, "gap_type": "indirect", "valence_top_at": "Γ", "conduction_bottom_at": "M", "least_direct_gap_eV": 2.95, "least_direct_gap_at": "Γ", "band_gap_with_spin_orbit_eV": null, "sizes_of_the_largest_moments_within_atomic_spheres_μB": {"U": 1.88}}, "ground_state": {"method": "r²SCAN+U", "program": "dft", "energy_above_hull_meV_per_atom": 115, "band_gap_eV": 1.58, "band_gap_with_spin_orbit_eV": 1.3, "magnetic_order": "ferromagnetic", "kind_of_order_is_decided_in_this_method": false}, "notes_on_the_results": {"notes": ["Both edges belong to the majority spin.", "HSE06's state is the lower of two that were found with the d or f orbitals filled differently, by 94 meV per atom.", "HSE06 with spin–orbit coupling isn't set up here for magnets. The change that the coupling makes in r²SCAN+U would leave a gap of 2.57 eV, but what it does to this partly filled shell there needn't hold in HSE06.", "The remaining notes are on the crystal's structure and ground state.", "The magnetic order is undecided, since the lowest states are too close to rank with confidence.", "The gap depends on the order: in r²SCAN+U and on the same k-points, another state, with opposed spins and no net moment, has a gap that is 0.12 eV wider."]}, "run_times": {"this_property": ["HSE06 single point with band energies (18 atoms, 18 k-points, bands at 3 k-points, spin-polarised): 9.3 min on 16 vCPUs (Intel Xeon).", "HSE06 single point with band energies (18 atoms, 18 k-points, bands at 3 k-points, spin-polarised): 2.9 min on 32 vCPUs (Intel Xeon).", "PBEsol+U single point, 2 runs (18 atoms, 12 k-points, spin-polarised): 17 to 20 s each on 4 vCPUs (Intel Xeon).", "PBEsol+U search for the lowest filling of the orbitals (18 atoms, 12 k-points, spin-polarised, light settings): 65 s on 4 vCPUs (Intel Xeon).", "Together these used 4.2 vCPU-hours."]}}